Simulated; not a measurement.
{"formula": "ZnCoP2O7", "space_group": "C2", "property": "electric field gradients and quadrupole couplings", "method": {"name": "r²SCAN+U (U = 2.3 eV on Co)", "program": "dft", "known_error": "In our tests on 74 crystals, none a known magnet or with a U, 83 quadrupole couplings lay typically 10% from the measured ones, but small ones can be far off, and in four salts with nearly degenerate d orbitals Fe's Mössbauer splittings were mostly 1.6 to 3 times too large."}, "notes": ["The gradients are for atoms at rest. Vzz is the tensor's principal value of largest size. A coupling is the size of eQVzz/h, for the isotope's tabulated quadrupole moment Q (Stone, IAEA, INDC(NDS)-0833, 2021). A site's number counts its element's sites in the structure's order.", "The gradients are those of the magnetic state, whose order, uneven filling of the orbitals or slight distortion can give a site a gradient or an asymmetry that the structure's symmetry forbids. Where it makes a site's atoms differ, the largest is given. An NQR line leaves out the hyperfine field of that order, which would split it.", "The remaining notes are on the crystal's structure and ground state.", "In our tests on oxides, the gap in r²SCAN with a U missed measured ones by 0.5 eV on average, and was about as often too wide as too narrow.", "r²SCAN+U can choose the wrong magnetic order, or give one to a crystal that really has none."], "caution": "The crystal's structure or ground state is in some doubt; see the notes after the results.", "values": {"sites": {"Zn": {"Vzz_1e21_V_per_m2": 6.12, "asymmetry": 0.1, "isotope": "67Zn", "quadrupole_coupling_size_MHz": 18.1, "highest_NQR_line_MHz": 5.4}, "Co": {"Vzz_1e21_V_per_m2": 11.1, "asymmetry": 0.63, "Vzz_axis": "at 80° to its shortest bond (to O)", "isotope": "59Co", "quadrupole_coupling_size_MHz": 113, "highest_NQR_line_MHz": 23.1}, "P": {"Vzz_1e21_V_per_m2": 6.58, "asymmetry": 0.05}, "O1": {"Vzz_1e21_V_per_m2": 15.6, "asymmetry": 0.07, "isotope": "17O", "quadrupole_coupling_size_MHz": 9.67, "highest_NQR_line_MHz": 2.9}, "O2": {"Vzz_1e21_V_per_m2": 9.6, "asymmetry": 0.65, "isotope": "17O", "quadrupole_coupling_size_MHz": 5.94, "highest_NQR_line_MHz": 1.67}, "O3": {"Vzz_1e21_V_per_m2": 9.19, "asymmetry": 0.66, "isotope": "17O", "quadrupole_coupling_size_MHz": 5.69, "highest_NQR_line_MHz": 1.59}, "O4": {"Vzz_1e21_V_per_m2": 9.45, "asymmetry": 0.7, "isotope": "17O", "quadrupole_coupling_size_MHz": 5.85, "highest_NQR_line_MHz": 1.63}}}, "structure": {"cell": {"a": 6.539, "b": 8.3, "c": 4.505, "beta": 103.86}, "sites": [["Zn", "2a", 0, 0, 0], ["Co", "2a", 0, 0.3804, 0], ["P", "4c", 0.2172, 0.6921, 0.4073], ["O", "2b", 0, 0.6978, 0.5], ["O", "4c", 0.1203, 0.1905, 0.2869], ["O", "4c", 0.2237, 0.539, 0.2247], ["O", "4c", 0.2266, 0.8438, 0.2194]], "relaxed_in": "r²SCAN+U (U = 2.3 eV on Co)", "starting_structure": "a calculated one from the Open Quantum Materials Database"}, "ground_state": {"method": "r²SCAN+U", "program": "dft", "energy_above_hull_meV_per_atom": 12, "magnetic_order": "antiferromagnetic"}, "notes_on_the_results": {"notes": ["By Löwdin's projections, Co's d orbitals hold 7.19 electrons, and dxy + dx²−y² − (dxz + dyz)/2 − dz² is +0.23, with z along the axis of Vzz. These counts move charge from anions to cations, so they compare only between sites with like neighbours, and to about 0.03 electron. A positive imbalance makes Vzz more positive, but uneven p orbitals, which aren't counted, often outweigh it.", "The remaining notes are on the crystal's structure and ground state.", "The crystal lies 12 meV per atom above another structure of this formula, one from the Materials Project in space group P2_1/c.", "The electrons with a U may settle in several states, and this is the lowest that a search found in this cell."]}, "run_times": {"this_property": ["r²SCAN+U single point with electric field gradients (22 atoms, 180 k-points, spin-polarised): 30 s on 16 vCPUs (AMD EPYC).", "r²SCAN+U single point (22 atoms, 180 k-points, spin-polarised): 43 s on 16 vCPUs (AMD EPYC).", "Together these used 19 vCPU-minutes."]}}